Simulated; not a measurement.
{"formula": "PrBiCu2O2Se2", "space_group": "P4mm", "property": "effective masses", "method": {"name": "r²SCAN without spin–orbit coupling or phonons, as the bare bands' conductivity masses, averaged over each edge's carriers at 300 K", "program": "Our DFT code and BoltzTraP2 26.3.1", "known_error": "We have no test with 4f electrons in the core, and in our tests on two lead chalcogenides, of whose gaps spin–orbit coupling takes much, masses without it were about four times the measured ones or more."}, "notes": ["A carrier's mass is the harmonic mean over directions.", "The distance to the next band is the least at one k-point, among the states within 0.1 eV of the edge.", "Spin–orbit coupling on its heavy atoms can change the masses markedly.", "Real 4f levels, which are left out, can lie within the gap, and then take the place of a band edge.", "The remaining notes are on the crystal's structure and ground state.", "Pr is calculated as trivalent, with its 4f electrons held in the core, so their moment and levels are left out. Its PAW file is pslibrary's, regenerated with an added f projector that was set by agreement with VASP.", "Pr's filled 4f level can really lie above the anions' bands, and narrow the gap greatly.", "The ground state's band edges weren't searched for again with spin–orbit coupling, so its gap with that may be too wide. The ground state's two gaps alone don't show whether spin–orbit coupling has inverted the bands.", "r²SCAN puts Cu's and Ag's filled d levels too high, so such a compound's gap is typically 0.6 to 1.1 eV too narrow, and can close.", "With spin–orbit coupling a gap in r²SCAN is usually too narrow, unless the bands are inverted, so it needn't be nearer the real one than the gap without.", "The ground state's values with spin–orbit coupling are our DFT code's without it, plus the changes that VASP finds in r²SCAN, since our DFT code can't add it with our PAW files that hold 4f electrons in the core."], "caution": "Some of these results are doubtful; see the notes after them.", "structure": {"cell": {"a": 3.973, "c": 8.911}, "sites": [["Pr", "1a", 0, 0, 0], ["Bi", "1b", 0.5, 0.5, 0.2786], ["Cu", "2c", 0.5, 0, 0.6496], ["O", "2c", 0.5, 0, 0.1487], ["Se", "1a", 0, 0, 0.4852], ["Se", "1b", 0.5, 0.5, 0.8264]], "relaxed_in": "r²SCAN", "starting_structure": "a calculated one from the Open Quantum Materials Database"}, "values": {"electron_mass_mₑ": 0.21, "electron_masses_by_direction_mₑ": {"in the ab plane": 0.16, "along c": 0.62}, "electron_density_of_states_mass_mₑ": 0.24, "effective_density_of_conduction_states_at_300_K_per_cm3": 3e+18, "conduction_bottom_at": "Z", "distance_to_the_next_conduction_band_eV": 1.78, "hole_mass_mₑ": 1.5, "hole_masses_by_direction_mₑ": {"in the ab plane": 1.0, "along c": 12}, "hole_density_of_states_mass_mₑ": 4.8, "effective_density_of_valence_states_at_300_K_per_cm3": 2.6e+20, "valence_top_at": "Γ", "distance_to_the_next_valence_band_eV": 0.0}, "ground_state": {"method": "r²SCAN", "program": "our DFT code", "energy_above_hull_meV_per_atom": 0, "magnetic_order_without_4f_moments": "none"}, "notes_on_the_results": {"notes": ["Two bands meet at the valence top, to within 5 meV.", "Spin–orbit coupling, which is left out, may take much of so narrow a gap or invert it, which would make these masses false."]}, "run_times": {"this_property": ["Our DFT code, r²SCAN single point with band energies, 2 runs (8 atoms, 192 k-points): 18 s (bands at 50 k-points) and 29 s (bands at 151 k-points) on 4 vCPUs (Intel Xeon).", "Our DFT code, r²SCAN single point with band energies, 4 runs (8 atoms, 192 k-points): from 8 s (bands at 247 k-points) to 31 s (bands at 320 k-points) on 16 vCPUs (Intel Xeon), summing to 64 s.", "BoltzTraP2, band interpolation and Boltzmann transport (8 atoms, 3 bands, 674 irreducible k-points): 21 s on 4 vCPUs (AMD EPYC).", "Together these used 22 vCPU-minutes."]}}